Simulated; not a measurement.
{"formula": "Zr2Cr3Si4", "space_group": "P2_1/c", "property": "relaxed structure and formation energy", "method": {"name": "r²SCAN", "program": "dft", "known_error": "On magnetic metals in our tests, it missed measured formation enthalpies by 0.08 eV per atom and volumes by 2% on average. Its competing phases and elements may have used any of our builds. Put on one zero, their energies agreed within 0.13 meV per atom in nine of ten, but about one magnetic run in fifty ended in another state."}, "notes": ["A learned potential took the relaxation's first steps, and DFT finished it. No distortion of lower symmetry was looked for, except any that an order of spins or orbitals brings, so the crystal may be unstable against one.", "The hull is built from a list of measured and predicted phases of these elements, in the same method. Most of those were relaxed by a learned potential and then loosely by DFT, which in a few left the potential's cell as it was.", "In our tests the cohesive energies of 22 transition metals missed by 0.4 eV per atom on average, and a compound carries its elements' errors in proportion.", "The states at the Fermi level are averaged over about 0.1 eV.", "A label such as Cr1 counts that element's sites, in the structure's order.", "The formation energy is relative to ω-Zr (lower in r²SCAN than its usual form), antiferromagnetic bcc Cr and diamond Si.", "Our list of phases has no other structure of this formula, so none was compared.", "r²SCAN puts the magnetic metals Cr, Fe and Co too low in energy beside many of their compounds, so one that has been made can seem unstable, most of all where that element is among its competing phases. In our tests, the formation energies of CoSb, Co₂P, Zr₂Co, HfCo₂, FeGe, FeSi and Cr₃Si lay about 0.1 to 0.2 eV per atom above measured ones, but those of Pt's alloys with Cr or Fe (CrPt₃, FePt, FePt₃ and Fe₃Pt) lay about as far below.", "r²SCAN can give a metal moments that are too large, or that the real one lacks, and can choose the wrong order."], "structure": {"cell": {"a": 6.532, "b": 6.523, "c": 6.497, "beta": 109.67}, "sites": [["Zr", "4e", 0.3088, 0.1699, 0.4374], ["Cr", "2a", 0, 0, 0], ["Cr", "4e", 0.2506, 0.6573, 0.2479], ["Si", "4e", 0.0083, 0.6348, 0.8708], ["Si", "4e", 0.4112, 0.5484, 0.6342]], "relaxed_in": "r²SCAN", "before_relaxation": {"source": "a calculated one from the Alexandria database", "space_group": "P2_1/c", "cell": {"a": 6.53, "b": 6.538, "c": 6.48, "beta": 109.94}, "sites": [["Zr", "4e", 0.3096, 0.1694, 0.4398], ["Cr", "2a", 0, 0, 0], ["Cr", "4e", 0.2516, 0.6587, 0.2494], ["Si", "4e", 0.0075, 0.6339, 0.8692], ["Si", "4e", 0.4101, 0.5487, 0.6347]]}}, "values": {"formation_energy_eV_per_atom": -0.556, "energy_above_hull_meV_per_atom": 2, "cohesive_energy_eV_per_atom": 5.06, "band_gap_eV": 0.0, "states_at_fermi_level_per_eV_per_atom": 0.32, "unenhanced_sommerfeld_coefficient_mJ_per_K2_per_mol_of_atoms": 0.76, "density_g_per_cm3": 5.74, "volume_Å3_per_atom": 14.48, "magnetic_order": "antiferromagnetic", "kind_of_order_is_decided_in_this_method": true, "net_moment_μB_per_formula_unit": 0.0, "dimensions_of_bonding": 3, "is_polar": false, "nearest_neighbours_Å": {"Cr–Si": 2.41, "Zr–Si": 2.67}, "neighbours": {"Zr": "7 Si at 2.67 to 2.88 Å, 8 Cr at 3.05 to 3.54 Å and 3 Zr (1 at 3.23 and 2 at 3.41 Å)", "Cr1": "6 Si (2 at 2.53 and 4 at 2.55 Å), 4 Cr (2 at 2.87 and 2 at 2.91 Å) and 4 Zr (2 at 3.07 and 2 at 3.08 Å)", "Cr2": "6 Si at 2.41 to 2.49 Å, 2 Cr at 2.87 and 2.91 Å and 6 Zr at 3.05 to 3.54 Å [2 more Cr at 3.47 Å]", "Si1": "5 Cr at 2.41 to 2.55 Å, 1 Si at 2.46 Å and 3 Zr (1 at 2.67, 1 at 2.72 and 1 at 2.76 Å)", "Si2": "4 Cr (1 at 2.42, 2 at 2.48 and 1 at 2.55 Å), 1 Si at 2.48 Å and 4 Zr at 2.69 to 2.88 Å"}, "lowest_mixture_of_other_formulas": [{"formula": "Cr5Si3", "space_group": "P6_3/mcm", "share_of_atoms": 0.508, "formation_energy_eV_per_atom": -0.216, "structure_is_by_analogy": true}, {"formula": "ZrSi", "space_group": "Cmcm", "share_of_atoms": 0.444, "formation_energy_eV_per_atom": -0.98, "structure_is_from": "the Materials Project"}, {"formula": "CrSi2", "space_group": "I4/mmm", "share_of_atoms": 0.048, "formation_energy_eV_per_atom": -0.267, "structure_is_from": "the Materials Project"}], "energy_above_that_mixture_meV_per_atom": 2}, "notes_on_the_results": {"notes": ["The Cr₅Si₃ in the mixture lies 29 meV per atom below a measured form, which is in space group I4/mcm (COD 1527284).", "The CrSi₂ in the mixture lies 21 meV per atom below a measured form, which is in space group P6_422 (COD 1532201)."]}, "run_times": {"relaxation_and_ground_state": ["The learned potential PET-OMat, first guess at the structure, which DFT may not use (18 atoms): 9 s on 4 vCPUs (AMD EPYC).", "r²SCAN single point (18 atoms, 36 k-points, spin-polarised): 19 s on 4 vCPUs (AMD EPYC).", "r²SCAN single point, 30 runs: from 7 s (18 atoms, 150 k-points, light settings) to 3.0 min (18 atoms, 150 k-points, spin-polarised, light settings) on 16 vCPUs, summing to 21 min.", "r²SCAN relaxation, 5 runs (spin-polarised): from 35 s (18 atoms, 150 k-points, 6 steps) to 57 s (36 atoms, 80 k-points, 5 steps) on 16 vCPUs (AMD EPYC), summing to 4.0 min.", "r²SCAN single point, 3 runs (spin-polarised, light settings): from 65 s to 6.9 min (both of those: 18 atoms, 150 k-points) on 16 vCPUs (AMD EPYC), summing to 9.8 min.", "r²SCAN relaxation (18 atoms, 150 k-points, spin-polarised, 6 steps): 3.6 min on 16 vCPUs (AMD EPYC).", "r²SCAN single point with band energies (36 atoms, 192 k-points, bands at 148 k-points, spin-polarised): 2.4 min on 16 vCPUs (AMD EPYC).", "Together these used 11 vCPU-hours."]}}